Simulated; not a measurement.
{"material": "amorphous SiO₂/largely crystalline HfO₂ with an oxide layer of Sn, at 3.6×10¹⁴ cations/cm²", "family": "thinner and thicker dipole layers between amorphous silica and largely crystalline hafnia", "design": {"dopant": "Sn", "codopant": null, "share": 50, "cations": 4}, "added_cations_1e14_per_cm2": {"Sn": 3.63}, "method": "Learned potentials made this structure. NEP89 quenched the two films, and PET-MAD relaxed them, and then, with every mass set to 25 u, melted the middle of the stack at 5000 K, held it at 3200 K for 4.5 ps, cooled it to 1400 K in 9 ps and then to 100 K, and relaxed it. r²SCAN at 500 eV (PAW, Γ point, dipole correction) then relaxed it for up to 12 steps, towards 0.12 eV/Å. Atoms tagged 0 stayed where the potentials put them, and those tagged 2 moved as one body. The undoped stacks' and crystalline oxides' values were calculated beforehand in the DFT code, with the same PAW files. A threshold shift is the vacuum step of a blank, which is the same stack with a layer of HfO₂, less this stack's. The blank's layer has as many cations as this one. What HSE06 adds to the blank is taken from a blank with eight. No cell was tested for whether bonds still join the silica to the hafnia.", "check_against_measurements": "At this dose the method failed its check. With La, Al and Y, mean shifts from the blank were 0.165 V off, where predicting no shift gives 0.166, though the three came out in the measured order. From the stack with no layer, which wasn't the check's zero, they were 0.05 V off. The measured values were interpolated or scaled from other doses, and the other elements and quantities are unchecked at this one. No measured shift was compared for Sn.", "limits": "There is no silicon channel, gate metal or fixed charge, and the layer was put at the interface by hand. The potentials have no explicit long-range electrostatics. PET-MAD's energies favour large dipoles more than r²SCAN's do, so it probably exaggerates differences between layers. The slab's free faces can set its gap. The melt's height is fixed by an assumed volume for each oxide, which the added thickness mostly repeats.", "note": "This is one small glass. Its step scatters from glass to glass by 0.6 to 1.2 V, depending on the layer, so only the mean of many is a prediction. A state's shares are as the DFT code divides it among the atoms, and another division would give other shares.", "zero_of_the_shifts": "The blank only adds HfO₂ to HfO₂, which should shift nothing, yet its vacuum step lies 0.21 ± 0.05 V from that of the stack with no layer, for an unknown cause. So the zero of these shifts is unsure by about that much, and those from the blank were mostly more negative than the measured ones. This layer's mean shift is negative from the blank and positive from the stack with no layer, so the calculation doesn't show which way it moves a threshold.", "threshold_shift_of_all_cells_V": {"mean": -0.082, "standard_error": 0.066, "cells": 118, "mean_from_the_stack_with_no_layer": 0.111}, "r2SCAN": {"vacuum_step_hafnia_less_silica_eV": -1.081, "slab_gap_eV": 3.535, "highest_filled_state_shares": {"O": 0.94, "Si": 0.0, "Hf": 0.06, "Sn": 0.0}, "lowest_empty_state_shares": {"O": 0.56, "Si": 0.01, "Hf": 0.18, "Sn": 0.24}, "threshold_shift_V": 0.418, "largest_force_left_eV_per_angstrom": 0.11, "dopants": {"Sn": {"effective_coordination_number": 5.28, "oxygen_bond_angstrom": 2.039, "share_of_its_oxygens_on_Si": 0.19, "share_of_its_oxygens_on_Hf": 0.9}}, "Si_O_Si_bridges": 45, "oxygens_on_one_Si": 6, "O_O_bonds": 0}, "structure_from_the_learned_potentials": {"cell_angstrom": [10.5, 10.5, 28.0], "elements": "O O O O O O O O O Si O O Si Si O Si Si Si O O O O O O O Si O O O O O Si O O O O O O O O O O Si Si Si O Si O O O Si O O O Si Si O O Si Si Si O Si O Si Si O O Si O Si Si O Hf O O Hf Hf Hf O O Hf Hf O O O O Hf O O O O Hf Hf Hf Hf Hf O O O O Hf Hf O O O Hf O Hf O O O Hf Hf O O Hf O O Hf O Hf O O O Hf Hf O O O O O O Hf O O O O O O O O O O O O Sn O O Sn O O Sn Sn O O", "tags": "011011101101010001010010001001110010000111001101111111010001000001001111211122121221111211221111112221122222122211212222221212211111221222121111111111111111", "positions_angstrom": [[2.528, 2.356, 7.82], [2.52, 8.131, 10.923], [9.658, 10.461, 10.67], [9.384, 2.866, 5.547], [2.04, 7.651, 16.479], [0.233, 3.944, 11.926], [3.325, 8.142, 18.683], [5.701, 1.542, 8.205], [4.15, 2.109, 10.295], [1.522, 7.32, 9.955], [9.777, 0.232, 5.817], [1.36, 5.805, 10.454], [1.121, 2.605, 8.594], [9.836, 0.031, 12.272], [4.651, 5.591, 5.277], [5.046, 5.304, 8.432], [5.757, 1.38, 6.592], [10.445, 9.614, 9.555], [10.267, 6.33, 7.633], [8.442, 0.258, 13.019], [6.161, 8.542, 7.935], [0.676, 4.146, 8.437], [5.738, 6.95, 13.242], [8.3, 8.687, 6.265], [2.06, 7.514, 8.418], [2.782, 2.344, 6.201], [3.025, 0.122, 11.508], [6.246, 7.569, 5.492], [6.214, 5.723, 7.4], [0.054, 8.043, 9.983], [1.545, 10.054, 9.411], [10.453, 5.317, 11.133], [2.756, 3.814, 5.513], [6.211, 10.37, 6.118], [6.731, 2.107, 10.624], [10.495, 1.789, 7.752], [9.468, 9.701, 8.271], [2.093, 6.323, 6.108], [4.251, 1.66, 5.979], [4.277, 9.345, 9.497], [1.077, 2.196, 10.14], [6.318, 8.161, 10.787], [6.706, 8.83, 6.438], [8.045, 3.649, 6.134], [2.878, 9.589, 10.288], [7.375, 9.607, 15.345], [3.29, 5.213, 6.096], [8.125, 7.912, 12.879], [0.234, 1.344, 12.548], [4.821, 6.665, 9.304], [3.597, 1.613, 11.72], [5.546, 4.032, 9.273], [6.158, 9.572, 13.012], [10.03, 6.421, 12.179], [1.117, 7.121, 7.147], [7.202, 10.38, 13.976], [1.428, 1.684, 5.552], [7.371, 4.934, 5.305], [9.78, 4.975, 8.399], [0.951, 2.526, 11.721], [6.162, 5.963, 5.794], [6.855, 2.518, 6.157], [9.676, 9.382, 6.701], [8.59, 4.231, 7.574], [10.389, 1.69, 6.121], [5.44, 8.182, 9.379], [3.717, 4.89, 7.626], [0.492, 8.458, 6.455], [6.552, 8.09, 12.428], [9.342, 5.164, 9.948], [5.554, 2.434, 9.551], [9.72, 7.691, 13.117], [3.523, 9.187, 22.723], [5.183, 5.393, 14.309], [1.528, 10.485, 17.108], [5.207, 5.869, 16.823], [1.774, 2.786, 22.292], [1.774, 8.035, 22.29], [7.096, 4.839, 17.279], [7.025, 6.746, 22.659], [8.348, 3.212, 13.098], [3.523, 5.371, 21.192], [5.274, 8.034, 22.291], [9.336, 1.442, 15.623], [0.155, 5.407, 19.087], [3.614, 5.607, 19.005], [6.872, 5.741, 19.069], [0.027, 0.122, 21.192], [0.046, 0.494, 19.122], [6.983, 4.527, 15.23], [0.021, 3.937, 22.716], [5.272, 9.502, 20.903], [1.757, 6.847, 18.556], [5.214, 1.68, 18.623], [3.804, 4.344, 17.325], [10.059, 0.403, 17.158], [4.648, 1.503, 15.021], [6.783, 0.428, 18.961], [0.024, 6.747, 22.659], [3.525, 1.497, 22.665], [1.774, 4.25, 20.901], [5.176, 7.142, 18.574], [1.85, 1.386, 18.675], [8.776, 9.505, 20.899], [1.776, 1.524, 20.711], [8.777, 6.776, 20.705], [8.774, 2.784, 22.285], [0.025, 9.189, 22.716], [8.775, 3.251, 15.002], [7.021, 3.935, 22.712], [5.27, 1.522, 20.705], [7.025, 1.495, 22.656], [8.854, 7.467, 18.668], [1.419, 6.174, 15.244], [5.274, 6.773, 20.707], [5.586, 0.95, 16.749], [5.272, 2.785, 22.286], [8.773, 4.254, 20.897], [8.779, 1.526, 20.703], [0.023, 5.37, 21.19], [1.776, 6.772, 20.707], [7.024, 0.119, 21.19], [6.926, 8.205, 18.631], [3.524, 3.938, 22.718], [0.231, 8.041, 18.702], [7.023, 5.371, 21.19], [3.524, 0.12, 21.196], [8.846, 6.062, 17.264], [4.116, 3.339, 15.574], [8.834, 9.388, 17.506], [3.166, 5.772, 14.483], [1.792, 5.186, 17.075], [1.777, 9.499, 20.899], [8.775, 8.037, 22.287], [3.621, 0.31, 18.899], [3.524, 6.746, 22.662], [0.024, 1.496, 22.662], [5.271, 4.252, 20.896], [5.401, 4.166, 12.863], [7.024, 9.187, 22.716], [0.609, 2.501, 17.577], [3.497, 10.5, 15.331], [10.386, 4.479, 15.381], [2.457, 2.604, 12.292], [5.682, 3.515, 17.951], [10.421, 7.26, 14.502], [10.326, 4.322, 17.456], [10.451, 9.116, 12.758], [4.727, 1.594, 12.871], [6.588, 2.653, 12.504], [8.515, 3.432, 17.181], [6.643, 1.421, 14.294], [3.185, 9.311, 16.92], [6.81, 9.763, 17.263], [5.097, 8.668, 17.015], [3.31, 2.8, 18.453]]}, "structure_after_r2SCAN": {"cell_angstrom": [10.5, 10.5, 28.0], "elements": "O O O O O O O O O Si O O Si Si O Si Si Si O O O O O O O Si O O O O O Si O O O O O O O O O O Si Si Si O Si O O O Si O O O Si Si O O Si Si Si O Si O Si Si O O Si O Si Si O Hf O O Hf Hf Hf O O Hf Hf O O O O Hf O O O O Hf Hf Hf Hf Hf O O O O Hf Hf O O O Hf O Hf O O O Hf Hf O O Hf O O Hf O Hf O O O Hf Hf O O O O O O Hf O O O O O O O O O O O O Sn O O Sn O O Sn Sn O O", "tags": "011011101101010001010010001001110010000111001101111111010001000001001111211122121221111211221111112221122222122211212222221212211111221222121111111111111111", "positions_angstrom": [[2.528, 2.356, 7.82], [2.505, 8.178, 10.923], [9.619, 10.553, 10.624], [9.384, 2.866, 5.547], [1.969, 8.05, 16.378], [0.2, 3.996, 11.904], [3.208, 8.581, 18.605], [5.701, 1.542, 8.205], [4.128, 2.146, 10.244], [1.51, 7.36, 9.957], [9.777, 0.232, 5.817], [1.327, 5.86, 10.483], [1.121, 2.605, 8.594], [9.782, 0.136, 12.228], [4.651, 5.591, 5.277], [5.046, 5.304, 8.432], [5.757, 1.38, 6.592], [10.427, 9.656, 9.561], [10.267, 6.33, 7.633], [8.409, 0.406, 12.994], [6.161, 8.542, 7.935], [0.676, 4.146, 8.437], [5.64, 7.153, 13.188], [8.3, 8.687, 6.265], [2.06, 7.514, 8.418], [2.782, 2.344, 6.201], [3.032, 0.17, 11.488], [6.246, 7.569, 5.492], [6.214, 5.723, 7.4], [0.046, 8.089, 9.995], [1.524, 10.093, 9.407], [10.412, 5.383, 11.147], [2.756, 3.814, 5.513], [6.211, 10.37, 6.118], [6.724, 2.157, 10.621], [10.495, 1.789, 7.752], [9.468, 9.701, 8.271], [2.093, 6.323, 6.108], [4.251, 1.66, 5.979], [4.226, 9.362, 9.439], [1.07, 2.206, 10.138], [6.273, 8.262, 10.739], [6.706, 8.83, 6.438], [8.045, 3.649, 6.134], [2.861, 9.629, 10.275], [7.23, 9.84, 15.292], [3.29, 5.213, 6.096], [8.054, 8.035, 12.787], [0.213, 1.414, 12.536], [4.812, 6.673, 9.296], [3.573, 1.676, 11.675], [5.563, 4.045, 9.268], [6.119, 9.758, 12.914], [9.985, 6.478, 12.212], [1.117, 7.121, 7.147], [7.116, 10.589, 13.906], [1.428, 1.684, 5.552], [7.371, 4.934, 5.305], [9.78, 4.975, 8.399], [0.928, 2.587, 11.704], [6.162, 5.963, 5.794], [6.855, 2.518, 6.157], [9.676, 9.382, 6.701], [8.59, 4.231, 7.574], [10.389, 1.69, 6.121], [5.397, 8.206, 9.349], [3.717, 4.89, 7.626], [0.492, 8.458, 6.455], [6.485, 8.255, 12.372], [9.327, 5.211, 9.939], [5.552, 2.448, 9.535], [9.631, 7.812, 13.062], [3.41, 9.678, 22.635], [5.078, 5.583, 14.236], [1.437, 10.922, 17.029], [5.124, 6.29, 16.732], [1.661, 3.277, 22.205], [1.662, 8.526, 22.203], [6.991, 5.26, 17.198], [6.913, 7.237, 22.572], [8.271, 3.503, 13.04], [3.41, 5.862, 21.104], [5.162, 8.526, 22.204], [9.202, 1.818, 15.572], [0.024, 5.869, 18.992], [3.512, 6.049, 18.909], [6.768, 6.186, 18.976], [-0.085, 0.613, 21.104], [-0.073, 0.96, 19.034], [6.887, 4.841, 15.159], [-0.091, 4.428, 22.628], [5.16, 9.993, 20.815], [1.646, 7.292, 18.468], [5.109, 2.117, 18.546], [3.716, 4.784, 17.241], [9.962, 0.807, 17.099], [4.596, 1.882, 14.935], [6.681, 0.87, 18.884], [-0.088, 7.238, 22.571], [3.413, 1.988, 22.577], [1.662, 4.742, 20.813], [5.075, 7.577, 18.486], [1.744, 1.837, 18.589], [8.664, 9.997, 20.811], [1.664, 2.015, 20.623], [8.665, 7.268, 20.617], [8.661, 3.275, 22.198], [-0.088, 9.68, 22.629], [8.69, 3.622, 14.947], [6.909, 4.426, 22.624], [5.158, 2.014, 20.617], [6.913, 1.987, 22.568], [8.751, 7.887, 18.565], [1.354, 6.522, 15.179], [5.161, 7.265, 20.62], [5.544, 1.395, 16.663], [5.16, 3.276, 22.198], [8.661, 4.745, 20.81], [8.667, 2.017, 20.615], [-0.089, 5.862, 21.103], [1.664, 7.264, 20.62], [6.912, 0.61, 21.102], [6.826, 8.636, 18.543], [3.412, 4.429, 22.631], [0.124, 8.488, 18.591], [6.911, 5.862, 21.103], [3.412, 0.611, 21.109], [8.741, 6.477, 17.158], [4.117, 3.754, 15.475], [8.727, 9.802, 17.428], [3.072, 6.064, 14.426], [1.69, 5.594, 17.013], [1.664, 9.99, 20.811], [8.663, 8.528, 22.2], [3.517, 0.762, 18.825], [3.411, 7.237, 22.575], [-0.088, 1.987, 22.575], [5.159, 4.743, 20.809], [5.346, 4.335, 12.805], [6.912, 9.678, 22.628], [0.51, 2.941, 17.486], [3.423, 10.915, 15.27], [10.312, 4.823, 15.31], [2.437, 2.668, 12.257], [5.581, 3.951, 17.89], [10.254, 7.497, 14.503], [10.207, 4.744, 17.381], [10.394, 9.21, 12.67], [4.706, 1.747, 12.808], [6.55, 2.835, 12.447], [8.409, 3.841, 17.141], [6.598, 1.647, 14.214], [3.069, 9.729, 16.846], [6.71, 10.19, 17.194], [4.982, 9.112, 16.967], [3.213, 3.225, 18.323]]}, "run_times": ["melt and quench of 2 cells with the learned potential PET-MAD, 64 runs (156 atoms): 2,024 to 5,084 s each on 4 vCPUs (AMD EPYC, Intel Xeon).", "r²SCAN relaxation, 128 runs (156 atoms): 91 to 918 s each on 16 vCPUs (AMD EPYC, Intel Xeon).", "HSE06 single point, 4 runs (156 atoms): 401 to 711 s each on 16 vCPUs (AMD EPYC, Intel Xeon)."]}